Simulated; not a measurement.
{"formula": "C13H9FN2O4", "space_group": "P2_1", "property": "effective masses", "method": {"name": "r²SCAN+rVV10 without spin–orbit coupling or phonons, as the bare bands' conductivity masses, averaged over each edge's carriers at 300 K", "program": "The DFT code and BoltzTraP2 26.3.1"}, "notes": ["A carrier's mass is the harmonic mean over directions.", "The distance to the next band is the least at one k-point, among the states within 0.1 eV of the edge.", "A density-of-states mass gives the effective density of states at 300 K, and can lie under the conductivity mass where a band isn't parabolic.", "Values are capped at 50 mₑ. A heavier mass is only rough, and the interpolation's noise can make it far too light.", "Coordinates of k are in the reciprocal axes of the conventional cell.", "The remaining notes are on the crystal's structure and ground state.", "In a crystal of molecules, the gap in r²SCAN+rVV10 was typically 35 to 45% narrower than by G₀W₀ in our tests."], "structure": {"cell": {"a": 7.002, "b": 5.089, "c": 15.743, "beta": 100.83}, "sites": [["C", "2a", 0.049, 0, 0.1677], ["C", "2a", 0.1, 0.635, 0.3837], ["C", "2a", 0.1206, 0.6719, 0.8612], ["C", "2a", 0.1452, 0.497, 0.7271], ["C", "2a", 0.1623, 0.7188, 0.2979], ["C", "2a", 0.1648, 0.8246, 0.9348], ["C", "2a", 0.2346, 0.6742, 0.7979], ["C", "2a", 0.3058, 0.992, 0.4585], ["C", "2a", 0.3295, 0.9842, 0.9431], ["C", "2a", 0.37, 0.816, 0.3166], ["C", "2a", 0.3878, 0.0455, 0.379], ["C", "2a", 0.3977, 0.8321, 0.8054], ["C", "2a", 0.4439, 0.9888, 0.8793], ["H", "2a", 0.0758, 0.8231, 0.984], ["H", "2a", 0.1174, 0.7567, 0.5091], ["H", "2a", 0.3094, 0.2159, 0.3479], ["H", "2a", 0.3687, 0.1058, 1.0003], ["H", "2a", 0.4136, 0.8707, 0.2562], ["H", "2a", 0.4633, 0.6564, 0.3461], ["H", "2a", 0.4295, 0.6158, 0.1129], ["H", "2a", 0.4854, 0.8362, 0.7557], ["H", "2a", 0.4605, 0.6005, 0.6003], ["O", "2a", 0.0095, 0.4339, 0.388], ["O", "2a", 0.1814, 0.9489, 0.1309], ["O", "2a", 0.2006, 0.4365, 0.6618], ["O", "2a", 0.3511, 0.1151, 0.5252], ["N", "2a", 0.0281, 0.9028, 0.2494], ["N", "2a", 0.1698, 0.7899, 0.4537], ["F", "2a", 0.1554, 0.4912, 0.2479]], "relaxed_in": "r²SCAN+rVV10", "starting_structure": "a measured one from the Crystallography Open Database"}, "values": {"electron_mass_mₑ": 7.8, "electron_masses_by_direction_mₑ": {"along b": 2.9, "along a": 28, "normal to the ab plane": "over 50"}, "electron_density_of_states_mass_mₑ": 7.2, "effective_density_of_conduction_states_at_300_K_per_cm3": 4.9e+20, "conduction_bottom_at": "zone-boundary point k = (0, 0, 0.5)", "distance_to_the_next_conduction_band_eV": 0.03, "hole_mass_mₑ": 25, "hole_masses_by_direction_mₑ": {"along a": 13, "along b": 24, "normal to the ab plane": "over 50"}, "hole_density_of_states_mass_mₑ": 12, "effective_density_of_valence_states_at_300_K_per_cm3": 1e+21, "valence_top_at": "Γ", "distance_to_the_next_valence_band_eV": 0.0}, "ground_state": {"method": "r²SCAN+rVV10", "program": "dft", "energy_above_hull_meV_per_atom": 237, "magnetic_order": "none"}, "notes_on_the_results": {"notes": ["Electrons, whose edge lies at the zone-boundary point k = (0, 0, 0.5): 2.87 mₑ along b, 28.5 along a and 320 normal to the ab plane, with a harmonic mean of 7.76. Their density-of-states mass, with all bands and valleys, is 7.21 mₑ. At the edge's own wavevector, the next band lies 0.05 eV higher. Among the states within 0.1 eV of the edge, that vertical distance falls to about 0.03 eV.", "The valence band comes within 0.02 eV of its top at the zone-boundary point k = (0, 0, 0.5) too.", "Holes, whose edge lies at Γ: 12.9 mₑ along a, 23.8 along b and over 4600 normal to the ab plane, with a harmonic mean of 25.0. Their band comes within 0.02 eV of that edge at the zone-boundary point k = (0, 0, 0.5), where the gap counts as direct. Their density-of-states mass, with all bands and valleys, is 11.7 mₑ. At the edge's own wavevector, the next band lies 0.19 eV lower. Among the states within 0.1 eV of the edge, that vertical distance falls to zero."], "on_the_method": {"known_error": "We have no test on crystals of molecules or on bands as narrow as its electrons' and holes', whose masses depend strongly on the functional, and whose real carriers often hop as small polarons."}}, "run_times": {"this_property": ["r²SCAN+rVV10 single point with band energies, 5 runs (58 atoms, 18 k-points): from 13 s (bands at 33 k-points) to 2.0 min (bands at 320 k-points) on 16 vCPUs, summing to 5.6 min.", "BoltzTraP2, band interpolation and Boltzmann transport (58 atoms, 6 bands, 163 irreducible k-points): 3 s on 4 vCPUs (AMD EPYC).", "Together these used 90 vCPU-minutes."]}}